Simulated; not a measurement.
{"step": "Rh(CH2CHCH2)(CO)2* + O* → Rh(CO)2* + CH2CH(CH2)O*", "face": "Rh(211)", "about": "Part of a network of reactions for the thermal atomic layer deposition of Rh on itself. The slab was cut from the crystal at rev-vdW-DF2's lattice (a = 3.811 Å), and is 8.4 Å thick, with its lowest 50% of atoms held. It has (111) terraces three atoms wide, between (100) steps. In rev-vdW-DF2's tests of this slab with Cl, CO and an adatom, a finer k-mesh than the energies' moved an energy of adsorption by up to 0.02 eV (1.3%), a wider cell (where the site was the same) by 0.006 eV (0.4%), and more held layers by 0.03 eV (1.7%), where the percentages are of those energies' mean size. The clean slab has no moment in rev-vdW-DF2, but r²SCAN+rVV10 has a magnetic state that is 2 meV an atom lower, which isn't used.", "method": "Plane-wave PAW DFT in our DFT code. rev-vdW-DF2 made the structures and vibrations, from starts that learned potentials proposed, and r²SCAN+rVV10, optB88-vdW and RPBE are single points on those structures. optB88-vdW is close kin to rev-vdW-DF2, so their agreement shows little, and RPBE has no dispersion, so it binds large fragments too weakly. A star marks what is adsorbed. Each fragment is alone in its cell on a clean face, where a film that grows is crowded and rough. Energies are electronic, with no zero-point energy unless they say so. The slab is Rh72, with its lowest 36 atoms held, in a cell of 1.07 nm² by 25 Å, with a dipole correction. Its k-mesh is 2×2 shifted for structures and 3×3 for energies, which are extrapolated from a Gaussian smearing of 0.2 eV. Each energy had a search for lower electronic states. rev-vdW-DF2's also tested for a magnet, and the other methods have spin only where it found one. Wavenumbers are with the slab held still, so by the reduced mass the stretch of a bond to one of its atoms is too low, by up to about half where that atom is much the lighter. Reactants and products are each at their lowest found, and apart, from runs that aren't among those timed here. For a metal complex that any cycle doses, a whole silane, H2, O2, O3 and N2O, that is only among the forms in which it lands from the gas. Atoms count as bonded within 1.22 times the sum of their covalent radii plus 0.1 Å, and hollows of different stacking aren't told apart.", "search": "The learned potential PET-MAD began 64 scans, and refined the lowest, which it also tried at 24 other places. Another learned potential climbed from 32 copies of the lowest tops. DFT tried 2 of the lowest paths, and a lower one may exist. Moves between sites and conformers are taken to be faster than the step. One calculator jumped between all these structures, which is the likely cause of any warning on its trajectory's energy.", "known_errors": ["Against 15 barriers of small molecules on Ru, Rh, Ir and NiAl, derived from measurements (three are those of functionals that match molecular beams, one of them RPBE), the mean absolute error was 0.41 eV (46% of the mean size) in rev-vdW-DF2, 0.50 (55%) in r²SCAN+rVV10, 0.35 (39%) in optB88-vdW and 0.16 (18%) in RPBE. On average rev-vdW-DF2 put the 7 from the gas 0.56 eV (77%) too low, the 5 splittings on the surface 0.29 eV (31%) too low and the 3 recombinations 0.28 eV (22%) too high. In rev-vdW-DF2, 29 differences between them of over 0.2 eV (0.87 on average) were 58% off, and 86% had the right sign. So rev-vdW-DF2 missed our pass mark (0.2 eV and 25%, with differences under 50% off and 85% right in sign). RPBE met it. Trends between faces are barely tested. No measured case had a halogen, a precursor or a large ligand, or was on Mo or a silicide.", "In all 26 whole reactions that were checked against tabulated enthalpies (of metal halides, carbonyls and RuO₄), all four methods put the way from the gaseous precursor to the film too far uphill, by a mean 1.6 to 1.9 eV a molecule (47% to 57% of the mean size). Their spread doesn't show this error, and how it's shared among the steps is unknown.", "A random 162 steps were searched again on PET-MAD alone, about three times as hard and from another seed. In rev-vdW-DF2 its top was over 0.1 eV lower (about 14% of a typical barrier) in 24, and that much higher in 11. Only 10 of the lower ones were converged saddles that lead to the products, and those were at most 0.5 eV lower.", "As a test of the program alone, VASP made r²SCAN+rVV10 single points on the same structures for 1099 steps of smaller fragments without spin. Its barriers differed from our DFT code's by a mean 0.004 eV (0.6% of their mean size), and by at most 0.03."], "outcome": "The top is a saddle that was converged on DFT's forces, with a negative curvature along its mode. DFT relaxations from its two sides gave the structures before and after it. Those could stop at 0.05 eV/Å, so either may be a shelf and no true minimum.", "top_above_the_reactants_eV": {"r²SCAN+rVV10": 2.46, "optB88-vdW": 2.32, "RPBE": 2.72}, "reaction_energy_eV": {"rev-vdW-DF2": 0.99, "r²SCAN+rVV10": 1.0, "optB88-vdW": 1.01, "RPBE": 1.04, "range": "0.05 eV, 5% of their mean size (0.02 eV without RPBE)", "signs": "agree"}, "rates": {"about": "By transition-state theory, at kT/h over the highest in free energy of the top and the two sides, with no tunnelling, diffusion or count of equivalent paths. Where two fragments meet, a constant is per site, and is to be multiplied by both coverages. The adsorbate's atoms vibrate harmonically on a rigid slab, with imaginary modes and those under 50 cm⁻¹ raised to that, which understates the entropy of what is loosely bound.", "°C": [200, 300, 400], "forward": {"rev-vdW-DF2_zero_point_change_to_the_top_eV": -0.05, "rev-vdW-DF2_prefactor_over_the_top_at_300_°C_per_s": "1.8e+12", "log10_rate_constant_per_s": {"rev-vdW-DF2": [-12.8, -8.4, -5.3], "r²SCAN+rVV10": [-13.5, -9.0, -5.8], "optB88-vdW": [-12.0, -7.7, -4.7], "RPBE": [-16.3, -11.3, -7.8], "range": [4.3, 3.6, 3.1], "range_without_RPBE": [1.5, 1.3, 1.1]}}, "backward": {"rev-vdW-DF2_zero_point_change_to_the_top_eV": -0.08, "rev-vdW-DF2_prefactor_over_the_top_at_300_°C_per_s": "1.8e+13", "log10_rate_constant_per_s": {"rev-vdW-DF2": [-0.9, 1.6, 3.4], "r²SCAN+rVV10": [-1.6, 1.1, 3.0], "optB88-vdW": [0.1, 2.4, 4.1], "RPBE": [-3.9, -0.8, 1.3], "range": [4.0, 3.2, 2.8], "range_without_RPBE": [1.7, 1.3, 1.1]}}}, "in_rev-vdW-DF2": {"apart": {"Rh(CH2CHCH2)(CO)2*": "Rh to 5 Rh; C to 2 Rh; H to 1 Rh; C to 1 Rh (×3)", "O*": "O to 2 Rh", "Rh(CO)2*": "Rh to 5 Rh; C to 2 Rh; C to 1 Rh", "CH2CH(CH2)O*": "C to 1 Rh (×2); O to 2 Rh"}, "along_the_path": {"before": {"eV_against_the_top_on_the_structures_mesh": -1.97, "parting_Rh1–C7_Å": 2.21, "forming_C5–O14_Å": 3.3, "bonded": "Rh to 5 Rh; C to 2 Rh; H to 1 Rh; C to 1 Rh (×2); O to 3 Rh"}, "top": {"eV_against_the_top_on_the_structures_mesh": 0.0, "parting_Rh1–C7_Å": 3.04, "forming_C5–O14_Å": 1.85, "bonded": "Rh to 5 Rh; C to 1 Rh (×4); O to 3 Rh"}, "after": {"eV_against_the_top_on_the_structures_mesh": -0.14, "parting_Rh1–C7_Å": 3.04, "forming_C5–O14_Å": 1.5, "bonded": "Rh to 5 Rh; C to 1 Rh (×4); O to 3 Rh"}}, "at_the_top": {"bonds_to_the_slab_Å": {"Rh1–Rh(s)": [2.59, 2.65, 2.65, 2.68, 2.72], "C2–Rh(s)": [2.16], "C7–Rh(s)": [2.16], "C10–Rh(s)": [2.05], "C12–Rh(s)": [2.04], "O14–Rh(s)": [2.0, 2.0, 2.07]}, "own_bonds_Å": {"C2–C5": 1.46, "C5–C7": 1.47, "Rh1–C10": 1.99, "C10–O11": 1.18, "Rh1–C12": 1.98, "C12–O13": 1.18}, "bader_charge_e": -1.04, "bader_charges_e": {"Rh1": 0.21, "C2": -0.15, "C5": 0.14, "C7": -0.09, "C10": 0.81, "O11": -1.1, "C12": 0.82, "O13": -1.08, "O14": -0.77}, "work_function_eV": {"clean": 5.15, "with_it": 5.18}, "d_band_centre_of_the_bonded_atoms_when_clean_eV": -1.78, "largest_move_of_a_slab_atom_Å": 0.56, "wavenumbers_cm-1": "345i 32 65 91 109 130 141 153 188 192 216 290 328 334 338 363 366 387 397 404 427 447 523 578 635 878 908 950 978 1042 1123 1147 1311 1365 1373 1763 1824 2747 2772 2962 3003 3026", "structure_Å": "Rh1 0.00 0.00 0.80; C2 2.06 -3.04 1.82; H3 2.23 -3.89 2.49; H4 1.05 -2.60 1.98; C5 3.10 -2.03 1.89; H6 3.99 -2.31 2.45; C7 2.81 -0.59 1.81; H8 3.44 0.05 2.45; H9 1.74 -0.36 2.00; C10 0.67 1.80 1.33; O11 0.72 2.53 2.26; C12 -1.67 -0.12 1.86; O13 -2.14 0.10 2.92; O14 4.02 -1.98 0.29; Rh(s) -0.97 0.86 -1.44; Rh(s) 1.15 -0.87 -1.45; Rh(s) 1.47 1.73 -0.55; Rh(s) -0.27 -2.59 0.02; Rh(s) -2.41 -0.87 0.11; Rh(s) 1.80 -4.27 0.05; Rh(s) 3.45 -0.05 -0.18; Rh(s) 3.21 -2.61 -1.44; Rh(s) 5.73 -1.74 -0.71"}}, "run_times": ["a search for a fragment's poses with the learned potential PET-MAD (85 atoms): 1,250 s on 16 vCPUs (AMD EPYC).", "a search for a step's saddles with the learned potential PET-MAD (86 atoms): 6,275 s on 16 vCPUs (Intel Xeon).", "rev-vdW-DF2 search for a saddle and its ends in our DFT code, with the learned potential PET-MAD choosing the steps (86 atoms): 9,441 s on 16 vCPUs (Intel Xeon).", "rev-vdW-DF2 relaxation of a slab in our DFT code (72 atoms): 34 s on 16 vCPUs (AMD EPYC).", "rev-vdW-DF2 single point on a slab in our DFT code, with a search for lower electronic states, 3 runs (72 to 86 atoms): 25 to 363 s each on 16 vCPUs (AMD EPYC).", "r²SCAN+rVV10 single point on a slab in our DFT code, with a search for lower electronic states, 2 runs (72 to 86 atoms): 122 to 349 s each on 16 vCPUs (AMD EPYC).", "optB88-vdW single point on a slab in our DFT code, with a search for lower electronic states, 2 runs (72 to 86 atoms): 38 to 64 s each on 16 vCPUs (AMD EPYC).", "RPBE single point on a slab in our DFT code, with a search for lower electronic states, 2 runs (72 to 86 atoms): 29 to 181 s each on 16 vCPUs (AMD EPYC, Intel Xeon).", "searches for saddles and their ends with a learned potential, and not DFT (86 atoms): 27 s on one shared H100.", "rev-vdW-DF2 force constants of an adsorbate by finite differences in our DFT code, 3 runs (86 atoms): 543 to 2,260 s each on 16 vCPUs (AMD EPYC, Intel Xeon)."]}